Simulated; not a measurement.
{"formula": "Y8Pd2Pt", "space_group": "C2/m", "property": "magnetic ground state among collinear orders", "method": {"name": "r²SCAN", "program": "dft", "known_error": "On metals with no moment on V to Ni or in an f shell in our tests, it told rightly whether a magnet has a net moment or is an antiferromagnet in 4 of 7, gave moments to 7 of 18 that have no magnetic order, and made weak magnets' moments several times too large. Its competing phases and elements may have used any of our builds. Put on one zero, their energies agreed within 0.13 meV per atom in nine of ten, but about one magnetic run in fifty ended in another state."}, "notes": ["The moments are spins alone, and a site's is that within a sphere whose radius is about 0.4 of its atom's shortest bond.", "A label such as Y1 counts that element's sites, in the structure's order.", "The values with spin–orbit coupling rest on a further run, with no atom moved and the spins started along c. All the others leave it out.", "The polarisation is averaged over about 0.1 eV."], "caution": "Some of these results are doubtful; see the notes after them.", "structure": {"cell": {"a": 17.538, "b": 5.125, "c": 6.744, "beta": 105.67}, "sites": [["Y", "4i", 0.0896, 0, 0.4418], ["Y", "4i", 0.1668, 0, 0.9775], ["Y", "4i", 0.2956, 0, 0.6748], ["Y", "4i", 0.4656, 0, 0.21], ["Pd", "4i", 0.3132, 0, 0.2744], ["Pt", "2a", 0, 0, 0]], "relaxed_in": "r²SCAN", "starting_structure": "a calculated one from the Alexandria database"}, "values": {"magnetic_order": "ferromagnetic", "kind_of_order_is_decided_in_this_method": true, "net_moment_μB_per_formula_unit": 0.66, "magnetisation_T": 0.026, "site_moments_μB": {"Y1": 0.11, "Y4": 0.04}, "spin_polarisation_at_fermi_level_percent": 3, "with_spin_orbit": {"net_spin_moment_μB_per_formula_unit": 0.61}, "without_it_on_the_same_k_points": {"net_spin_moment_μB_per_formula_unit": 0.6}, "list_of_orders": [{"order": "parallel spins", "energy_meV_per_magnetic_atom": 0}, {"order": "no moments", "energy_meV_per_magnetic_atom": 9.4}]}, "ground_state": {"method": "r²SCAN", "program": "dft", "energy_above_hull_meV_per_atom": 63}, "notes_on_the_results": {"notes": ["By their coarse meshes of k-points, the list's energies can be several meV off.", "DFT often gives a metal weak moments that the real one lacks, so this one's may not be real.", "This is the lowest state found from 11 collinear starts. The list's distances and energies, per magnetic atom, are from rougher runs with fewer k-points, on the structure relaxed from parallel spins. With the full k-points, and relaxed only where that promised a gain, the best other state lies 8.8 meV per magnetic atom higher. The atoms that count as magnetic here are 1/4 of the Y."]}}